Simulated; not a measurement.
{"material": "amorphous SiO₂/largely crystalline HfO₂ with an oxide layer of 75% Tl and 25% Al", "family": "dipole layers between amorphous silica and largely crystalline hafnia", "design": {"dopant": "Al", "codopant": "Tl", "share": 75}, "added_cations_1e14_per_cm2": {"Al": 1.81, "Tl": 5.44}, "method": "Learned potentials made this structure. NEP89 quenched the two films, and PET-MAD relaxed them, and then, with every mass set to 25 u, melted the middle of the stack at 5000 K, held it at 3200 K for 4.5 ps, cooled it to 1400 K in 9 ps and then to 100 K, and relaxed it. r²SCAN at 500 eV (PAW, Γ point, dipole correction) then relaxed it for up to 12 steps, towards 0.12 eV/Å. Atoms tagged 0 stayed where the potentials put them, and those tagged 2 moved as one body. The undoped stacks' and crystalline oxides' values were calculated beforehand in the DFT code, with the same PAW files. A threshold shift is the vacuum step of a blank, which is the same stack with a layer of HfO₂, less this stack's.", "check_against_measurements": "This method missed its check: for six elements, differences between mean shifts were 0.32 V off, where 0.25 was allowed and predicting no change gives 0.44. That supports a large change's direction, and not its size. The other quantities are unchecked. Measured with Al alone, in other stacks: +40 mV for each 10¹⁴/cm² (Suarez-Segovia et al., IEEE Electron Device Letters), and +0.12 V for 0.56 nm of its oxide (Zheng et al., IEEE Transactions on Electron Devices, 2022). No measured shift was compared for Tl.", "limits": "There is no silicon channel, gate metal or fixed charge, and the layer was put at the interface by hand. The potentials have no explicit long-range electrostatics. PET-MAD's energies favour large dipoles more than r²SCAN's do, so it probably exaggerates differences between layers. The slab's free faces can set its gap. The melt's height is fixed by an assumed volume for each oxide, which the added thickness mostly repeats.", "note": "This is one small glass. Its step scatters from glass to glass by 0.6 to 1.2 V, depending on the layer, so only the mean of many is a prediction. A state's shares are as the DFT code divides it among the atoms, and another division would give other shares.", "zero_of_the_shifts": "The blank only adds HfO₂ to HfO₂, which should shift nothing, yet its vacuum step lies 0.26 ± 0.05 V from that of the stack with no layer, for an unknown cause. So the zero of these shifts is unsure by about that much, and those from the blank were mostly more negative than the measured ones.", "threshold_shift_of_all_cells_V": {"mean": -1.077, "standard_error": 0.091, "cells": 123, "mean_from_the_stack_with_no_layer": -0.815}, "r2SCAN": {"vacuum_step_hafnia_less_silica_eV": 0.912, "slab_gap_eV": 2.891, "highest_filled_state_shares": {"Si": 0.01, "O": 0.69, "Hf": 0.03, "Tl": 0.27, "Al": 0.0}, "lowest_empty_state_shares": {"Si": 0.09, "O": 0.39, "Hf": 0.0, "Tl": 0.52, "Al": 0.0}, "threshold_shift_V": -3.054, "largest_force_left_eV_per_angstrom": 0.085, "dopants": {"Al": {"effective_coordination_number": 4.83, "oxygen_bond_angstrom": 1.837, "share_of_its_oxygens_on_Si": 0.0, "share_of_its_oxygens_on_Hf": 1.0}, "Tl": {"effective_coordination_number": 3.06, "oxygen_bond_angstrom": 2.635, "share_of_its_oxygens_on_Si": 0.91, "share_of_its_oxygens_on_Hf": 0.27}}, "Si_O_Si_bridges": 42, "oxygens_on_one_Si": 12, "O_O_bonds": 0}, "structure_from_the_learned_potentials": {"cell_angstrom": [10.5, 10.5, 29.0], "elements": "Si Si O O O Si O Si Si O O Si O O Si O O O O O O Si O O Si Si Si Si O O O Si O O O O Si O Si O O O O O Si O O O Si O O Si O Si O O Si O O O Si O Si O O O O O Si O Si O Hf O Hf O O O O O O O O O Hf Hf Hf Hf O O O O O O O Hf Hf Hf O O O O O Hf Hf O O O O Hf O Hf O O O Hf O Hf Hf O Hf O O Hf O O O O Hf Hf Hf O Hf O O O O O Hf O Hf O O O Tl Tl O O Tl Al O Tl Al O Tl Tl O O", "tags": "11010011101110000100101101000010011000100000001101111100010111110011101111111111112121212122211211222122222122221212212212121221212111212111122211111111111111", "positions_angstrom": [[2.14, 1.537, 16.049], [5.476, 7.457, 9.51], [6.332, 1.3, 5.19], [4.404, 10.118, 12.721], [5.314, 8.679, 8.398], [4.929, 1.329, 6.044], [5.685, 1.244, 14.461], [8.645, 3.029, 10.314], [1.217, 9.914, 11.684], [9.841, 3.925, 6.918], [3.859, 2.091, 12.724], [4.183, 9.521, 11.243], [2.217, 3.163, 10.993], [1.359, 10.039, 5.437], [8.41, 9.022, 7.385], [3.289, 8.158, 5.617], [5.456, 6.79, 6.414], [2.514, 3.094, 16.369], [3.045, 9.826, 7.63], [9.927, 9.384, 6.956], [4.368, 6.31, 9.954], [8.284, 3.799, 7.379], [1.517, 0.95, 12.112], [7.852, 9.758, 11.356], [10.483, 0.13, 6.082], [8.06, 9.344, 12.956], [7.74, 1.018, 5.965], [6.879, 6.454, 7.108], [4.402, 2.863, 6.124], [0.426, 1.409, 6.952], [9.009, 0.014, 13.515], [3.821, 6.833, 6.396], [3.861, 0.31, 5.354], [10.033, 3.896, 10.88], [0.653, 1.444, 15.381], [8.003, 7.577, 6.78], [0.567, 2.962, 7.344], [3.082, 6.84, 7.875], [2.255, 2.379, 12.437], [7.867, 2.301, 6.951], [8.279, 9.181, 8.977], [9.19, 0.723, 5.211], [6.716, 6.516, 8.728], [3.444, 5.372, 5.77], [4.472, 10.071, 8.403], [1.948, 3.514, 6.769], [6.048, 0.207, 16.942], [4.402, 0.057, 9.958], [2.856, 9.693, 6.0], [6.808, 8.917, 13.788], [8.834, 1.388, 9.911], [3.208, 5.705, 9.014], [0.596, 6.702, 14.282], [6.385, 1.482, 15.981], [8.104, 3.951, 8.971], [0.556, 2.949, 8.962], [3.469, 4.04, 6.72], [10.438, 9.851, 10.615], [7.447, 10.14, 6.747], [5.292, 8.326, 10.909], [4.284, 0.878, 13.776], [0.95, 9.036, 12.998], [1.032, 3.862, 10.18], [1.74, 3.355, 13.559], [3.98, 4.497, 8.225], [5.157, 0.792, 7.578], [1.767, 5.271, 9.666], [7.533, 3.176, 11.421], [10.429, 8.105, 13.845], [7.414, 4.981, 6.683], [8.876, 10.252, 10.209], [7.956, 1.635, 15.57], [7.543, 6.561, 19.577], [9.428, 0.123, 17.367], [0.631, 1.516, 19.587], [0.663, 10.051, 19.307], [9.314, 7.845, 20.257], [2.4, 2.36, 20.126], [9.744, 5.206, 16.356], [1.397, 5.704, 17.771], [5.899, 7.915, 20.157], [9.356, 2.19, 20.209], [2.383, 9.489, 23.801], [7.508, 8.143, 18.171], [2.38, 2.805, 22.275], [2.531, 9.33, 18.305], [5.88, 8.054, 22.281], [0.692, 6.52, 19.616], [4.131, 6.65, 21.795], [5.862, 2.955, 16.442], [9.382, 9.485, 23.806], [7.63, 9.172, 21.988], [2.38, 1.429, 23.748], [2.32, 7.91, 19.94], [9.09, 7.956, 12.881], [4.133, 0.14, 23.373], [2.514, 3.96, 18.338], [9.534, 0.376, 15.435], [2.381, 6.679, 23.751], [0.631, 9.172, 21.985], [0.634, 6.651, 21.794], [0.52, 3.103, 18.3], [0.631, 3.922, 21.983], [5.881, 2.806, 22.276], [7.632, 0.138, 23.374], [2.379, 4.237, 23.802], [7.629, 6.652, 21.795], [5.926, 2.373, 20.146], [4.13, 1.401, 21.792], [7.631, 5.389, 23.374], [0.633, 1.4, 21.79], [9.381, 2.805, 22.275], [9.466, 5.343, 19.571], [5.882, 4.234, 23.804], [2.015, 8.291, 16.752], [4.131, 5.389, 23.376], [7.632, 1.401, 21.791], [9.18, 9.284, 18.734], [0.632, 5.388, 23.373], [9.382, 6.676, 23.748], [5.89, 3.849, 18.339], [4.131, 3.923, 21.987], [2.428, 5.293, 19.96], [9.381, 8.055, 22.279], [2.579, 9.206, 11.06], [4.134, 9.175, 21.984], [9.381, 1.425, 23.744], [4.156, 2.778, 18.535], [2.382, 8.055, 22.278], [0.566, 6.932, 16.392], [0.632, 0.14, 23.371], [10.024, 8.74, 15.301], [4.159, 6.538, 19.542], [2.19, 0.697, 17.448], [5.88, 9.483, 23.81], [4.188, 5.219, 17.942], [9.382, 4.235, 23.802], [5.85, 5.359, 19.892], [5.87, 9.477, 18.565], [4.321, 8.153, 18.164], [9.21, 4.178, 17.967], [5.882, 1.423, 23.743], [7.632, 3.923, 21.985], [5.878, 6.674, 23.75], [6.617, 7.256, 15.456], [5.322, 2.775, 10.332], [7.53, 10.469, 19.419], [7.721, 2.804, 18.41], [3.566, 4.617, 14.87], [4.178, 1.648, 19.903], [10.271, 7.67, 18.053], [6.927, 3.707, 13.819], [7.638, 1.684, 19.875], [7.423, 5.312, 17.938], [9.143, 6.727, 10.658], [10.074, 4.076, 14.132], [3.145, 0.819, 14.921], [4.209, 10.496, 19.277]]}, "structure_after_r2SCAN": {"cell_angstrom": [10.5, 10.5, 29.0], "elements": "Si Si O O O Si O Si Si O O Si O O Si O O O O O O Si O O Si Si Si Si O O O Si O O O O Si O Si O O O O O Si O O O Si O O Si O Si O O Si O O O Si O Si O O O O O Si O Si O Hf O Hf O O O O O O O O O Hf Hf Hf Hf O O O O O O O Hf Hf Hf O O O O O Hf Hf O O O O Hf O Hf O O O Hf O Hf Hf O Hf O O Hf O O O O Hf Hf Hf O Hf O O O O O Hf O Hf O O O Tl Tl O O Tl Al O Tl Al O Tl Tl O O", "tags": "11010011101110000100101101000010011000100000001101111100010111110011101111111111112121212122211211222122222122221212212212121221212111212111122211111111111111", "positions_angstrom": [[2.114, 1.33, 16.015], [5.483, 7.451, 9.504], [6.332, 1.3, 5.19], [4.336, 10.014, 12.691], [5.314, 8.679, 8.398], [4.929, 1.329, 6.044], [5.674, 1.089, 14.384], [8.624, 3.022, 10.323], [1.195, 9.82, 11.642], [9.841, 3.925, 6.918], [3.797, 1.991, 12.748], [4.148, 9.472, 11.203], [2.187, 3.088, 11.004], [1.359, 10.039, 5.437], [8.41, 9.022, 7.385], [3.289, 8.158, 5.617], [5.456, 6.79, 6.414], [2.525, 2.876, 16.297], [3.045, 9.826, 7.63], [9.927, 9.384, 6.956], [4.378, 6.301, 9.943], [8.284, 3.799, 7.379], [1.484, 0.845, 12.101], [7.811, 9.74, 11.321], [10.483, 0.13, 6.082], [8.073, 9.267, 12.895], [7.74, 1.018, 5.965], [6.879, 6.454, 7.108], [4.402, 2.863, 6.124], [0.426, 1.409, 6.952], [9.091, -0.103, 13.408], [3.821, 6.833, 6.396], [3.861, 0.31, 5.354], [10.019, 3.876, 10.876], [0.644, 1.269, 15.318], [8.003, 7.577, 6.78], [0.567, 2.962, 7.344], [3.082, 6.84, 7.875], [2.197, 2.282, 12.447], [7.867, 2.301, 6.951], [8.279, 9.181, 8.977], [9.19, 0.723, 5.211], [6.716, 6.516, 8.728], [3.444, 5.372, 5.77], [4.472, 10.071, 8.403], [1.948, 3.514, 6.769], [6.04, -0.025, 16.832], [4.397, 0.05, 9.954], [2.856, 9.693, 6.0], [6.84, 8.864, 13.767], [8.834, 1.379, 9.904], [3.211, 5.699, 9.021], [0.523, 6.514, 14.153], [6.382, 1.266, 15.904], [8.104, 3.951, 8.971], [0.556, 2.949, 8.962], [3.469, 4.04, 6.72], [10.416, 9.796, 10.573], [7.447, 10.14, 6.747], [5.287, 8.31, 10.892], [4.247, 0.753, 13.761], [0.957, 8.839, 12.888], [1.027, 3.833, 10.203], [1.65, 3.264, 13.543], [3.98, 4.497, 8.225], [5.157, 0.792, 7.578], [1.787, 5.238, 9.683], [7.506, 3.161, 11.416], [10.4, 7.941, 13.745], [7.414, 4.981, 6.683], [8.861, 10.246, 10.212], [7.954, 1.437, 15.499], [7.545, 6.292, 19.45], [9.44, -0.105, 17.285], [0.625, 1.231, 19.466], [0.644, 9.759, 19.209], [9.305, 7.567, 20.119], [2.395, 2.077, 20.003], [9.758, 4.923, 16.246], [1.428, 5.47, 17.644], [5.89, 7.647, 20.016], [9.349, 1.894, 20.073], [2.377, 9.191, 23.676], [7.498, 7.888, 18.028], [2.375, 2.507, 22.151], [2.52, 9.074, 18.205], [5.874, 7.756, 22.157], [0.679, 6.258, 19.502], [4.125, 6.352, 21.671], [5.855, 2.751, 16.338], [9.376, 9.187, 23.681], [7.624, 8.874, 21.864], [2.374, 1.131, 23.623], [2.312, 7.64, 19.796], [9.067, 7.857, 12.749], [4.127, -0.158, 23.248], [2.504, 3.697, 18.272], [9.536, 0.193, 15.369], [2.375, 6.381, 23.626], [0.625, 8.874, 21.861], [0.628, 6.353, 21.67], [0.514, 2.863, 18.212], [0.625, 3.624, 21.858], [5.875, 2.508, 22.151], [7.626, -0.16, 23.249], [2.373, 3.939, 23.678], [7.623, 6.354, 21.67], [5.921, 2.089, 20.024], [4.124, 1.103, 21.667], [7.626, 5.091, 23.25], [0.628, 1.102, 21.665], [9.375, 2.507, 22.151], [9.464, 5.078, 19.439], [5.876, 3.936, 23.68], [1.983, 8.075, 16.633], [4.125, 5.091, 23.252], [7.626, 1.103, 21.666], [9.167, 9.02, 18.623], [0.626, 5.09, 23.249], [9.376, 6.378, 23.624], [5.883, 3.586, 18.282], [4.126, 3.625, 21.863], [2.408, 5.031, 19.858], [9.375, 7.757, 22.155], [2.554, 9.155, 10.954], [4.128, 8.877, 21.86], [9.375, 1.127, 23.62], [4.154, 2.514, 18.434], [2.376, 7.757, 22.154], [0.562, 6.676, 16.288], [0.626, -0.158, 23.247], [9.984, 8.575, 15.186], [4.149, 6.282, 19.421], [2.127, 0.486, 17.407], [5.875, 9.185, 23.685], [4.179, 4.963, 17.834], [9.376, 3.937, 23.678], [5.847, 5.093, 19.78], [5.858, 9.208, 18.467], [4.311, 7.895, 18.029], [9.198, 3.896, 17.861], [5.876, 1.125, 23.618], [7.626, 3.625, 21.861], [5.872, 6.376, 23.626], [6.556, 7.206, 15.434], [5.288, 2.818, 10.498], [7.51, 10.188, 19.31], [7.706, 2.528, 18.308], [3.574, 4.444, 14.887], [4.166, 1.376, 19.795], [10.228, 7.4, 17.907], [6.835, 3.713, 13.995], [7.631, 1.399, 19.77], [7.424, 5.045, 17.821], [9.317, 6.76, 10.524], [9.952, 3.876, 14.037], [3.128, 0.609, 14.904], [4.196, 10.229, 19.153]]}, "run_times": ["melt and quench of 2 cells with the learned potential PET-MAD, 64 runs (158 atoms): 2,006 to 5,754 s each on 4 vCPUs (AMD EPYC, Intel Xeon).", "r²SCAN relaxation, 123 runs (158 atoms): 98 to 1,261 s each on 16 vCPUs (AMD EPYC, Intel Xeon).", "HSE06 single point, 4 runs (158 atoms): 378 to 661 s each on 16 vCPUs (AMD EPYC, Intel Xeon)."]}